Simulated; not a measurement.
{"formula": "SnAs", "space_group": "Fm-3m", "property": "phonon spectrum", "method": {"name": "harmonic phonons by finite displacements in r²SCAN", "program": "The DFT code for the forces and phonopy 4.13 for the interpolation, with our own scripts for the force constants and sums", "known_error": "In our tests on crystals that r²SCAN makes metals without moments, the entropy at 298 K was typically 2% from the measured one and at worst 13% too low (13 crystals), the highest optical frequency at Γ, without any longitudinal shift, typically 4% and at worst 14% (14), and the zone's boundary wasn't tested."}, "notes": ["The force constants are from frozen waves at 6 distinct wavevectors, on a superlattice that is at least 11 Å across.", "The electrons are smeared by 0.15 eV, which weakens any anomaly that comes from the Fermi surface.", "The sums over the modes are given whether or not the crystal survives to each temperature, and leave out anharmonicity, thermal expansion and the electrons' part.", "The k-points can move a metal's low modes far: in our tests a denser mesh raised one by half in one metal, and made a large imaginary one real in another.", "An instability that the Fermi surface causes between the calculated wavevectors could be missed, as could a weak one to a uniform strain.", "The Debye temperature is that of a Debye spectrum with the same mean frequency, and can lie far from the usual one, which rests on the sound waves.", "The dispersion's lines are in the reciprocal axes of the conventional cell, and run from Γ up to the wave that doubles the primitive cell. A point with * is interpolated, which is least sure for the lowest branches, and can make a real mode imaginary.", "The values leave out spin–orbit coupling.", "The remaining notes are on the crystal's structure and ground state.", "A real form can lie above another if it is made at high pressure or temperature. DFT can also misrank two forms, as r²SCAN puts rutile above anatase, and hcp Co above bcc."], "structure": {"cell": {"a": 5.75}, "sites": [["Sn", "4a", 0, 0, 0], ["As", "4b", 0.5, 0.5, 0.5]], "relaxed_in": "r²SCAN", "starting_structure": "a calculated one from the Materials Project"}, "values": {"has_imaginary_modes": false, "highest_frequency_cm-1": 159, "optical_frequencies_at_gamma_cm-1": [82, 82, 82], "frequencies_at_zone_boundary_cm-1": {"X": [50, 50, 72, 108, 108, 159], "L": [105, 105, 136, 136, 148, 155]}, "dispersion_cm-1": {"(ζ, 0, 0)": {"ζ = 0": [0, 0, 0, 82, 82, 82], "ζ = 1/4*": [28, 28, 72, 87, 87, 118], "ζ = 1/2": [45, 45, 98, 98, 114, 152], "ζ = 3/4*": [50, 50, 103, 105, 105, 159], "ζ = 1": [50, 50, 72, 108, 108, 159]}, "(ζ, ζ, 0)": {"ζ = 0": [0, 0, 0, 82, 82, 82], "ζ = 1/4*": [40, 66, 83, 94, 117, 123], "ζ = 1/2": [62, 100, 124, 129, 141, 146], "ζ = 3/4*": [71, 80, 99, 126, 129, 148], "ζ = 1": [50, 50, 72, 108, 108, 159]}, "(ζ, ζ, ζ)": {"ζ = 0": [0, 0, 0, 82, 82, 82], "ζ = 1/8*": [39, 39, 50, 95, 95, 99], "ζ = 1/4*": [70, 70, 96, 118, 118, 130], "ζ = 3/8*": [94, 94, 132, 133, 133, 151], "ζ = 1/2": [105, 105, 136, 136, 148, 155]}}, "density_of_states": {"bin_width_cm-1": 10, "percent_of_modes": [0, 0, 0, 1, 2, 5, 6, 7, 7, 9, 8, 10, 12, 16, 12, 5]}, "mean_frequency_cm-1": 109, "mean_frequency_by_element_cm-1": {"Sn": 94, "As": 125}, "debye_temperature_of_the_mean_frequency_K": 210, "widest_gap_cm-1": 0, "zero_point_energy_meV_per_atom": 20.4, "vibrational_free_energy_meV_per_atom": {"50 K": 19, "100 K": 13, "200 K": -13, "298 K": -52, "600 K": -214, "1000 K": -490}, "vibrational_entropy_J_per_K_mol_atoms": {"50 K": 6.0, "100 K": 17.4, "200 K": 32.8, "298 K": 42.4, "600 K": 59.6, "1000 K": 72.3}, "isochoric_heat_capacity_J_per_K_mol_atoms": {"50 K": 11.9, "100 K": 20.2, "200 K": 23.6, "298 K": 24.3, "600 K": 24.8, "1000 K": 24.9}, "isochoric_specific_heat_at_298_K_J_per_g_K": 0.251, "mean_on_site_force_constant_N_per_m": {"Sn": 67, "As": 72}, "rms_displacement_along_one_axis_at_298_K_Å": {"Sn": 0.099, "As": 0.09}, "rms_displacement_along_one_axis_at_0_K_Å": {"Sn": 0.041, "As": 0.044}}, "measured": ["Measured: Debye temperature 235 K (calorimetric).", "Measured: Debye temperature 204 K (single crystal, calorimetric, T^3 term of low-temperature specific heat)."], "ground_state": {"method": "r²SCAN", "program": "dft", "energy_above_hull_meV_per_atom": 29, "magnetic_order": "none"}, "notes_on_the_results": {"notes": ["The zone's boundary is listed only where a wave doubles the cell. The softest mode there has 82% of its kinetic energy on Sn and 18% on As, and moves the atoms mostly across the wavevector. Sn moves furthest.", "The spectrum has no gap wider than 6 cm⁻¹.", "The remaining notes are on the crystal's structure and ground state.", "The crystal lies 29 meV per atom above another structure of this formula, one built by analogy with a form of GeAs, in space group C2/m."]}, "run_times": {"this_property": ["r²SCAN single point (2 atoms, 6,912 k-points): 11 s on 4 vCPUs (AMD EPYC).", "r²SCAN single point, 8 runs: from 22 s (4 atoms, 3,456 k-points) to 51 s (8 atoms, 1,728 k-points) on 16 vCPUs (AMD EPYC), summing to 4.7 min.", "phonopy, phonon spectrum and thermal properties from given force constants (2 atoms): 1 s on 4 vCPUs (AMD EPYC).", "phonopy, phonon density of states from given force constants (2 atoms): 2 s on 4 vCPUs (AMD EPYC).", "phonopy, phonon dispersion from given force constants (2 atoms): 2 s on 4 vCPUs (AMD EPYC).", "Together these used 76 vCPU-minutes."]}}